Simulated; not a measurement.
{"formula": "CoNi3Si8", "space_group": "Pm-3m", "property": "barrier to an atom's migration", "of": {"atom": "Si", "mechanism": "interstitial", "path": "the easiest"}, "method": {"name": "r²SCAN in a supercell, on paths from nudged elastic bands in the learned potential PET-MAD", "program": "The DFT code, with UPET 0.3.1 and ASE 3.30 for the paths"}, "notes": ["The barrier is the least energy, above the lowest form of one isolated interstitial, at which the hops that were found join into an endless path. The energy to make the interstitial, its binding to other defects, and zero-point motion are left out.", "The supercell has 48 atoms and repeats every 9.3 Å, with the crystal's lattice held. The interstitial is neutral, since the crystal is a metal.", "The potential's own values, the hops' lengths and the size corrections come from structures that the learned potential PET-MAD relaxed and DFT didn't. The potential was trained on r²SCAN.", "Each energy has its own size correction, for the strain between the defect and its periodic copies, which the potential finds in a cell of 192 atoms.", "Fixed settings of the search for hops, unless a run says otherwise: BFGS relaxes the defect's forms to 0.015 eV/Å or for 150 steps, whichever comes first. A band starts with 5 to 9 images between its ends, and has springs of 1 eV/Å² and the improved tangent. FIRE moves it to 0.3 eV/Å or for 25 steps, and then, with its top image climbing and looser limits for the others, to 0.04 eV/Å or for 80 steps. A band that passes a resting place is split there. A top image that hasn't settled is then moved on its own, by BFGS. A hop is given up if its ends relax to other places, if over 0.12 eV/Å is left on its top image, or if an atom jumps over 2.2 Å between images. In a larger cell BFGS relaxes each form and saddle to 0.01 eV/Å or for 110 steps, with a saddle kept from moving along its band. Any band still running 120 minutes into the search is stopped, and so is any relaxation at 180 minutes.", "Fixed settings of DFT's correction of a hop: it takes up to 10 quasi-Newton steps, which start from the potential's force constants and move no atom over 0.2 Å. They end once the next is predicted to change the energy by under 0.02 eV, or 0.06 after the last that is allowed, and that change is added. A saddle whose first forces reach 0.15 eV/Å (rms) is also tested by a step off it, if any step is left."], "caution": "Some of these results are doubtful; see the notes after them.", "values": {"barrier_eV": 1.02, "path_crosses_the_crystal": "in all three directions", "hops_calculated_in_DFT": [{"between": "form A and form A", "atoms_move_by_Å": [2.22, 1.99], "saddle_above_the_lowest_form_eV": 1.02}, {"between": "form A and form B", "atoms_move_by_Å": [2.42, 2.24], "saddle_above_the_lowest_form_eV": 1.02}], "neighbours_of_the_atom_that_moves_farthest": {"at_the_limiting_saddle": "4 Si at 2.18 to 2.48 Å, 2 Ni at 2.22 to 2.37 Å and 1 Co at 2.34 Å", "nearest_other_atom_there": "Si at 2.82 Å", "nearest_Si_when_it_is_on_its_lattice_site": "6 at 2.65 to 2.70 Å"}, "size_correction_in_the_barrier_eV": 0.13, "by_the_learned_potential_alone": {"barrier_eV": 0.88, "energies_along_the_limiting_hop_without_size_correction_eV": [0.0, 0.35, 0.68, 0.75, 0.66, 0.18, 0.01], "limiting_hop_bows_by_Å": 0.2}}, "structure": {"cell": {"a": 5.351}, "sites": [["Co", "1a", 0, 0, 0], ["Ni", "3c", 0, 0.5, 0.5], ["Si", "8g", 0.2481, 0.2481, 0.2481]], "relaxed_in": "r²SCAN", "starting_structure": "an ordered model of a disordered alloy, made by putting other elements into a structure from the Materials Project or the Crystallography Open Database and relaxing it with the learned potential PET-OMat"}, "ground_state": {"method": "r²SCAN", "program": "dft", "energy_above_hull_meV_per_atom": 0, "magnetic_order": "none"}, "notes_on_the_results": {"notes": ["As the potential relaxes it, without DFT, the interstitial can rest in several forms. Form A is at (0.03, 0.03, 0.46), with 8 Si at 2.29 to 2.59 Å, 1 Co at 2.43 Å and 2 Ni at 2.46 Å. Form B, which is 0.17 eV higher, is at (0.46, 0.46, 0.46), with 8 Si at 2.29 to 2.63 Å and 3 Ni at 2.46 Å.", "As the potential relaxes it, form A has equivalent places 0.6 Å apart, which the search counts as one. No saddle was sought for the step between them, so if the path needs that step, the barrier may be higher.", "On the potential's interstitial and saddle, r²SCAN found forces of 0.15 eV/Å (rms). Relaxing them in r²SCAN moved atoms by up to 0.11 Å. That took 2 steps for the interstitial and 1 step for the saddle.", "In the supercell the potential has 0.75 eV for the saddle that limits its own easiest path, and on the same structures, with no atom moved, a second potential, PET-OMat, has 0.89 eV.", "The search follows a limited number of forms and hops, and can miss a lower path. Of 4 candidate hops, 3 were followed to a saddle, and 1 of those proved to be several hops in a row."]}, "run_times": {"this_property": ["The learned potential PET-MAD, relaxations and nudged elastic bands for an interstitial's hops (49 atoms, at least 3 paths, minima and saddles relaxed again with 193 atoms): 7.7 min on 16 vCPUs (AMD EPYC).", "The learned potential PET-MAD, finite-difference Hessian to precondition DFT's steps, 3 runs (49 atoms): 33 to 34 s each on 4 vCPUs (Intel Xeon), summing to 1.7 min.", "r²SCAN single point, 7 runs (49 atoms, 5×5×5 k-mesh): 56 s to 2.1 min each on 16 vCPUs (AMD EPYC), summing to 10 min.", "Together these used 4.9 vCPU-hours."]}}